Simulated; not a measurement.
{"property": "capture of carriers at a defect's level", "host": "monoclinic HfO₂", "formula": "HfO2", "space_group": "P2_1/c", "defect": "C on a site of O next to an interstitial Cu", "symbol": "C_O–Cu_i", "level": "(+1/0)", "lies_on": "site 1 of O's 2 kinds (4 Hf at a mean 2.20 Å in the crystal)", "method": "Every value is calculated by DFT, and not measured, in our plane-wave PAW DFT code. Each is under its method's name: the screened hybrid HSE06; DD-r²SCAN, which is r²SCAN with a share of 1/ε∞ = 0.22 of unscreened exact exchange; the middle-range hybrid HISS; or plain r²SCAN, whose gap is too narrow. The cell has 144 sites, on r²SCAN's lattice, with one mean-value k-point and smooth cutoffs centred on 510 eV (HSE06 and HISS) and 540 eV (DD-r²SCAN and r²SCAN). Each charge's start came from a search of many sites, shapes and spins in r²SCAN and HSE06, on an earlier build. HSE06 relaxed those starts. To find two states that a downhill path joins, one charge's structure is then given the other charge and relaxed. Each method relaxed both states at those spins, and followed each along the line through the minima, with closed shells kept unpolarised. Lower electronic states were searched for at both minima's structures, and not at the other points. The points take a looser SCF tolerance than the default, which moved a test's energy by under 0.2 meV. Where the carrier leaves its orbital on the defect, the difference of the two curves is extended as a straight line. Levels have Kumagai and Oba's correction (Phys. Rev. B 89, 195205), and count from that method's own band edges. The ions beyond the cell are added, as a second vibration that a point charge displaces, to the relaxation energies, Huang–Rhys factors, light, barriers and cross-sections. Cross-sections follow Alkauskas, Yan and Van de Walle (Phys. Rev. B 90, 075202), on each method's anharmonic curves. All take HSE06's electron–phonon coupling with the bands within 26 meV of the edge, uncorrected for the cell's charge, and a point charge's Sommerfeld factor at HSE06's harmonic mean mass. That analysis is by our own code. There is no spin–orbit coupling, dispersion term, vibrational entropy or narrowing of the gap by vibrations.", "lab_check": {"result": "This kind missed most of the marks that were set before it was compared with measurements. Only its levels passed. The figures are HSE06's, mostly for Si, Ge and GaN, and no gate oxide or silicon nitride was checked.", "levels": "Passed in HSE06 and DD-r²SCAN, and missed in the other two. 55 of 57 were found, and missed by 0.13 eV on average (10% of the gap), and by up to 0.67. DD-r²SCAN's missed by 0.13, HISS's by 0.18 and r²SCAN's by 0.28. Differences within a host missed by 0.14 eV, which is 90% of their mean size, though those over 0.2 eV had the right sign in 93% of pairs. The only three in oxides (Ga₂O₃ and ZnO) were all about 0.4 eV too shallow (34 to 71% of their depth). HSE06's gaps of GaN and AlN are 8% too narrow, and the other hybrids' 5 to 16% too wide. Oxides' gaps may be further off.", "relaxation_energies": "Missed. 20 were too large by 0.17 eV on average (53% of the measured mean), as an offset and not a factor, and the other hybrids' were larger still. In GaN about 0.07 eV of that comes from how the measured ones are defined. Changes within a host were good to 28%, and those over 0.1 eV had the right sign in 96% of pairs. Ten phonon energies were 37% too low, largely as they leave out the ions beyond the cell.", "light": "Missed. All 16 energies were too low, by 0.45 eV on average (17%; DD-r²SCAN's missed by 12% and HISS's by 11%) and by up to 1.3 in ZnO, though changes over 0.2 eV within a host all had the right sign. Ten widths in GaN were within 11% on average, but their order was unreliable.", "cross_sections": "Missed badly. 30 of 44 got a value. The 16 that release under three times their relaxation energy were off by a median factor of 10, and by up to 10⁵. The other 14 were off by a median factor of about 6,000, and by up to 10¹⁰ or more, nearly all too low, as were all 7 at attractive centres.", "barriers": "Missed. The cross-sections' own had a value for only 11, which missed by 0.02 eV on average, or as much as their size. Of the 16 classical barriers on the curves, 8 were under 0.1 eV, and the rest were 0.12 to 2.3 eV. So a high barrier or a small cross-section here doesn't show that the real capture is slow."}, "known_error": "A random sample, of 69 levels of 25 defects, was repeated in HSE06 in a cell about twice as large, at one k-point. In gaps over 2 eV the levels moved by 0.3% of the gap on average, the relaxation energies by 1.5% of their mean and the barriers by 5% of theirs. In narrower gaps those were 1.3%, 7% and 27%, the last mostly in a few cases. Cross-sections typically moved under twofold, but at worst by over 10⁵ (in Ge). By the later, fuller set of those repeats, about one in nine distances between the minima, and one in seven Huang–Rhys factors, moved by 10% or more. Searching 26 crossings in all coordinates changed their barriers by about 20% of their mean, and lowered 5 by over 0.1 eV. In a small cell, VASP's HSE06 repeated 172 sums of the two relaxation energies to 0.3% of their mean in the wider gaps, and to 0.5% in the narrower. In one more it ended in another electronic state, and was 55% higher. A barrier that rests on an extended curve is rough. Searching 61 defects again, with three times the random moves, found a lower state at 7 of their 183 stable charges (4%).", "definitions": "Q is the mass-weighted distance along the straight line from the higher charge's minimum (x = 0) to the lower's (x = 1). A charge's relaxation energy is its energy at the other's structure above its own minimum. Its phonon energy is from the cell's curvature along Q about that minimum, and its Huang–Rhys factor counts the phonons in its relaxation. A barrier on the curves is the least classical energy at which the two states meet, with the carrier at its band's edge. Tunnelling or a crossing off the line can make a real activation energy far lower, and a repulsive centre's field adds to it. Marcus's is (released − λ)²/4λ, for the mean relaxation energy λ, where the two are within twofold. A capture is inverted if it releases more than the final charge's relaxation energy. Light's energies are vertical ones, between the level and that band's edge. They're given where they lie in the gap and both charges keep the carrier on the defect, and don't show that it glows. A width is at half height, for a Gaussian. It takes one vibration along the line for all those in the cell, and so is narrower than they would give wherever soft and stiff ones both take part. A cross-section is for direct capture by many phonons alone, into one final structure, and is the coefficient over √(3kT/m), with the density-of-states mass. It leaves out capture through excited or hydrogen-like states, other vibrations, Auger capture and light, so a real one can be far larger. The carrier is taken to be in its band, though many oxides trap holes by themselves. A host's atom between the sites, with an empty site beside it, has sometimes just swung aside by about 1 Å, with its bonds whole. A small v is a vacancy.", "notes_with_values_in_HSE06_unless_they_name_another_method": ["In this host HSE06 traps a hole with no defect, about 0.11 eV from its band's edge. So a defect binds one only by as much as its level is deeper than that.", "Some of these results are doubtful; see the notes after them."], "band_gap_eV": {"HSE06": 5.72, "DD-r²SCAN": 6.58, "HISS": 6.58, "r²SCAN": 4.59}, "level_above_valence_band_eV": {"HSE06": 2.19, "DD-r²SCAN": 2.7, "HISS": 2.79, "r²SCAN": 1.54}, "distance_between_the_minima_u½Å": {"HSE06": 2.66, "DD-r²SCAN": 2.71, "HISS": 2.78, "r²SCAN": 2.53}, "longest_move_of_an_atom_Å": {"HSE06": 0.1, "DD-r²SCAN": 0.1, "HISS": 0.11, "r²SCAN": 0.1}, "part_of_each_relaxation_energy_from_ions_beyond_the_cell_eV": 0.28, "states": [{"charge": 1, "net_spin_μB": 2, "structure_in_HSE06": "One Cu lies between the sites, with 1 C at 1.83 Å, 3 O at 1.91 to 2.38 Å and 3 Hf at 2.64 to 2.76 Å. One C lies on a 4-fold site of O, with 1 Cu at 1.83 Å, 4 Hf at 2.26 to 2.40 Å and 7 O at 2.62 to 2.92 Å. Those two atoms are 1.83 Å apart. Only an atom's twelve nearest neighbours are counted, and others may be as near as the last.", "relaxation_energy_eV": {"HSE06": 0.85, "DD-r²SCAN": 0.88, "HISS": 0.94, "r²SCAN": 0.77}, "phonon_energy_meV": {"HSE06": 26, "DD-r²SCAN": 26, "HISS": 27, "r²SCAN": 25}, "Huang_Rhys_factor": {"HSE06": 25.0, "DD-r²SCAN": 26.0, "HISS": 28.0, "r²SCAN": 23.0}}, {"charge": 0, "net_spin_μB": 1, "structure_in_HSE06": "One Cu lies between the sites, with 1 C at 1.87 Å, 3 O at 1.91 to 2.46 Å and 3 Hf at 2.59 to 2.71 Å. One C lies on a 4-fold site of O, with 1 Cu at 1.87 Å, 4 Hf at 2.20 to 2.32 Å and 6 O at 2.65 to 2.84 Å. Those two atoms are 1.87 Å apart.", "relaxation_energy_eV": {"HSE06": 0.88, "DD-r²SCAN": 0.91, "HISS": 0.96, "r²SCAN": 0.81}, "phonon_energy_meV": {"HSE06": 27, "DD-r²SCAN": 27, "HISS": 27, "r²SCAN": 26}, "Huang_Rhys_factor": {"HSE06": 26.0, "DD-r²SCAN": 27.0, "HISS": 28.0, "r²SCAN": 23.0}}], "electron_capture": {"reaction": "C_O–Cu_i(+1) + e⁻ → C_O–Cu_i(0)", "centre": "attractive", "energy_released_eV": {"HSE06": 3.53, "DD-r²SCAN": 3.88, "HISS": 3.79, "r²SCAN": 3.05}, "barrier_on_the_curves_eV": {"DD-r²SCAN": "over 2.5"}, "Marcus's_barrier_eV": {"HSE06": 2.07, "DD-r²SCAN": 2.48, "HISS": 2.13, "r²SCAN": 1.61}, "emitted_light_eV": {"HSE06": 2.65, "DD-r²SCAN": 2.97, "HISS": 2.83, "r²SCAN": 2.24}, "its_width_at_0_K_eV": {"HSE06": 0.47, "DD-r²SCAN": 0.47, "HISS": 0.48, "r²SCAN": 0.46}, "absorbed_light_that_frees_the_carrier_eV": {"HSE06": 4.38, "DD-r²SCAN": 4.76, "HISS": 4.72, "r²SCAN": 3.82}, "doubts_on_the_cross_section": "In HSE06 the capture releases over three times its relaxation energy, where one vibration gives far too little, and other routes usually take over. The coupling along the line is very weak, as it is where symmetry forbids it, so other vibrations, or a band just past the edge, may carry the capture. An attractive centre often captures much faster through its hydrogen-like states.", "direct_multiphonon_cross_section_at_300_K_cm²": {"HSE06": "under 1e-24", "DD-r²SCAN": "under 1e-24", "HISS": "under 1e-24", "r²SCAN": "under 1e-24"}, "in_HSE06": {"coupling_eV_per_u½Å": 0.0003, "coupling_taken_at": "C_O–Cu_i(0)", "Sommerfeld_factor_at_300_K": 10.0}}, "hole_capture": {"reaction": "C_O–Cu_i(0) + h⁺ → C_O–Cu_i(+1)", "centre": "neutral", "energy_released_eV": {"HSE06": 2.19, "DD-r²SCAN": 2.7, "HISS": 2.79, "r²SCAN": 1.54}, "barrier_rests_on_an_extended_curve_in": "HSE06, DD-r²SCAN and HISS", "Marcus's_barrier_eV": {"HSE06": 0.51, "DD-r²SCAN": 0.91, "HISS": 0.89, "r²SCAN": 0.18}, "emitted_light_eV": {"HSE06": 1.34, "DD-r²SCAN": 1.82, "HISS": 1.85, "r²SCAN": 0.77}, "its_width_at_0_K_eV": {"HSE06": 0.45, "DD-r²SCAN": 0.46, "HISS": 0.47, "r²SCAN": 0.44}, "absorbed_light_that_frees_the_carrier_eV": {"HSE06": 3.07, "DD-r²SCAN": 3.61, "HISS": 3.75, "r²SCAN": 2.35}, "direct_multiphonon_cross_section_at_300_K_cm²": {"HSE06": 1.2e-20, "DD-r²SCAN": 4.8e-24, "HISS": 3.7e-24, "r²SCAN": 1.6e-17}, "its_range_among_the_hybrids_in_decades": 3.5, "in_HSE06": {"coupling_eV_per_u½Å": 0.008, "coupling_taken_at": "C_O–Cu_i(+1)", "Sommerfeld_factor_at_300_K": 1.0, "coefficient_at_300_K_cm³_per_s": 8e-14, "cross_section_cm²": {"150 K": 2.2e-21, "450 K": 7.5e-20}, "its_activation_energy_near_300_K_eV": 0.1}}, "agreement_between_methods": {"the_level_lies": {"in the gap's lower half": "HSE06, DD-r²SCAN, HISS and r²SCAN"}, "the_lower_barrier_on_the_curves_is": {"the hole's": "HSE06, DD-r²SCAN, HISS and r²SCAN"}, "the_electron's_capture_is": {"inverted": "HSE06, DD-r²SCAN, HISS and r²SCAN"}, "the_hole's_capture_is": {"inverted": "HSE06, DD-r²SCAN, HISS and r²SCAN"}, "range_of_λ_among_the_hybrids_as_percent_of_its_mean": 10}, "atoms_in_HSE06": {"orbital_that_takes_the_carrier": "By Löwdin's projections at x = 0.5 and one k-point, which can make like atoms differ, it has 49% on C1 (mostly p), 11% on Cu1 (mostly d), 8% on Hf1 (mostly d) and 6% on Hf4 (mostly d), and 1% on the half of the atoms that is furthest from the defect.", "bonds_and_near_distances_that_change_most_Å_from_+1_to_0": ["Hf4–C1 2.400 → 2.291", "Hf4–O10 1.968 → 2.044", "O3–Cu1 2.382 → 2.457", "Hf1–O9 2.043 → 2.117", "Hf1–C1 2.265 → 2.199", "Hf3–C1 2.386 → 2.324"], "columns": "atom | place at x = 0, in Å from the defect's middle | move to x = 1, in Å | moments at x = 0 and 1, in μB | Bader charges likewise", "nearest_atoms": ["Cu1 | 0.72 0.40 -0.40 | 0.04 0.06 -0.01 | 0.30 0.13 | 0.60 0.52", "O1 | 1.50 1.72 -1.53 | 0.03 0.03 -0.04 | 0.01 0.01 | -1.34 -1.34", "O2 | 2.09 -0.98 -0.67 | 0.00 0.00 0.01 | 0.03 0.02 | -1.34 -1.35", "Hf1 | -0.20 1.16 1.95 | -0.05 -0.03 -0.06 | 0.12 0.04 | 2.66 2.62", "Hf2 | -2.42 -1.53 1.38 | 0.06 0.03 -0.03 | 0.05 0.04 | 2.71 2.69", "O3 | -0.38 -0.56 -2.28 | 0.02 0.01 -0.06 | 0.03 0.01 | -1.41 -1.41", "Hf3 | -2.01 0.67 -1.31 | 0.05 -0.03 0.03 | 0.11 0.11 | 2.71 2.68", "Hf4 | 0.27 -2.15 -0.91 | -0.07 0.07 0.03 | 0.09 0.03 | 2.68 2.67", "O4 | -3.12 -0.86 -0.54 | -0.03 0.02 0.01 | 0.05 0.03 | -1.35 -1.35", "O6 | 0.98 2.59 1.09 | 0.00 -0.01 -0.01 | 0.00 0.00 | -1.36 -1.36", "O8 | -1.26 -0.46 3.02 | -0.01 -0.01 0.03 | 0.04 0.02 | -1.40 -1.40", "O9 | 0.60 1.75 3.74 | -0.03 -0.03 0.01 | 0.02 0.00 | -1.35 -1.36", "O10 | 1.46 -3.57 -1.58 | -0.02 0.01 0.01 | 0.02 0.00 | -1.33 -1.35"]}, "curves_in_HSE06": {"columns": "x | Q in u½Å | the cell's energy in eV above its own minimum, of C_O–Cu_i(+1) | of C_O–Cu_i(0). Brackets mark a point that the curve leaves out, as one charge's electrons are changing their state there or before it, and a dash one that wasn't obtained.", "points": ["-2.12 | -5.65 | 2.604 | 5.583", "-1.56 | -4.16 | 1.403 | 3.790", "-1.03 | -2.73 | 0.602 | 2.389", "-0.50 | -1.32 | 0.141 | 1.316", "0.00 | 0.00 | 0.000 | 0.592", "0.25 | 0.66 | 0.035 | 0.335", "0.50 | 1.33 | 0.141 | 0.149", "0.75 | 1.99 | 0.317 | 0.038", "1.00 | 2.66 | 0.561 | 0.000", "1.48 | 3.95 | (1.212) | 0.143", "1.99 | 5.29 | – | 0.604", "2.50 | 6.65 | – | 1.404", "3.03 | 8.07 | – | 2.603"]}, "host_crystal": {"primitive_cell_Å": ["5.1136 0.0000 -0.0068", "0.0000 5.1816 0.0000", "-0.8647 0.0000 5.2237"], "supercell_matrix": [[-1, 2, -1], [1, 2, 1], [2, -1, -1]], "nearest_image_Å": 12.4, "means_over_directions_in_r²SCAN": {"optical_permittivity": 4.55, "static_permittivity": 17.6, "mean_longitudinal_optical_phonon_meV": 83}, "masses_of_one_band_and_valley_in_HSE06": {"electron": {"density_of_states": 1.6, "harmonic_mean": 1.3}, "hole": {"density_of_states": 3.1, "harmonic_mean": 2.7}}}, "notes_on_the_results": {"notes_with_values_in_HSE06_unless_they_name_another_method": ["This C_O–Cu_i(+1) lies 0.11 eV above the lowest that was found at that charge, which lies on site 2 of O's 2 kinds (3 Hf at a mean 2.08 Å in the crystal). The level between the two charges' lowest states, which needs a change of site, is at 2.30 eV from the valence band's edge.", "C_O–Cu_i(+1) is never the lowest charge (a negative U), by at least 0.23 eV: +2 and 0 are equal at 2.53 eV from the valence band's edge, though their lowest states and its own aren't all on one kind of site."]}, "run_times": ["HSE06 relaxation and search for lower electronic states in our DFT code, 4 runs (145 atoms): 36 to 53 s each on one H100.", "HSE06 in our DFT code: both charges' relaxations, the points of both curves, and the searches for lower electronic states (145 atoms): 334 s on one H100.", "HSE06 relaxation of the perfect supercell, and band edges in the primitive cell, in our DFT code (144 atoms): 19 s on one H200.", "HSE06 electron–phonon couplings with the band edges in our DFT code (145 atoms): 222 s on one H100.", "DD-r²SCAN in our DFT code: both charges' relaxations, the points of both curves, and the searches for lower electronic states (145 atoms): 487 s on one H100.", "DD-r²SCAN relaxation of the perfect supercell, and band edges in the primitive cell, in our DFT code (144 atoms): 17 s on one H200.", "HISS in our DFT code: both charges' relaxations, the points of both curves, and the searches for lower electronic states (145 atoms): 416 s on one H100.", "HISS relaxation of the perfect supercell, and band edges in the primitive cell, in our DFT code (144 atoms): 49 s on one H200.", "r²SCAN in our DFT code: both charges' relaxations, the points of both curves, and the searches for lower electronic states (145 atoms): 1,650 s on 32 vCPUs (Intel Xeon 6975P-C).", "r²SCAN relaxation of the perfect supercell, and band edges in the primitive cell, in our DFT code (144 atoms): 20 s on 32 vCPUs (AMD EPYC)."]}